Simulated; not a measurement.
{"formula": "TiV6Mn2", "space_group": "C2/m", "property": "optical response and colour of a metal", "method": {"name": "r²SCAN", "program": "dft", "known_error": "In our tests on 21 metals, its reflectance near 633 nm missed the measured one by 4 percentage points in the median, but by 19 to 28 in copper, TiN and AuAl₂, and in an earlier test by 38 in VN."}, "notes": ["The spectrum is that of independent particles, without local fields or spin–orbit coupling. The free electrons' damping isn't calculated, but taken as 0.1 eV. The transitions between bands are smeared by 0.1 eV, and their lifetimes, which would smooth peaks and dips, are left out.", "A reflectance is a flat surface's at normal incidence, and the colour is that of its mirror reflection in daylight. They and ε are means over polarisations. The film is free-standing and has that mean ε, and the sunlight is AM1.5G. The sphere is far smaller than the wavelength, and a value for a range is a mean over photon energy. The dip is the lowest clear local minimum from 390 to 750 nm, and its place is only rough.", "The lowest plasmon is taken as the first energy at which ε₁ rises through zero with an ε₂ under 2, or under 5 if that zero is sharp. The strongest peak of energy loss can lie far higher. Over 8 eV ε₁ often grazes zero, so the plasmon can be many eV wide, and another zero could have counted. Its energy hasn't been tested against measurement."], "values": {"unscreened_plasma_energy_of_free_electrons_eV": 4.52, "least_unscreened_plasma_energy_over_polarisations_eV": 3.62, "polarisation_of_plasmon_and_onset": "in the direction in which the crystal conducts best", "lowest_plasmon_eV": 10.55, "interband_onset_eV": null, "reflectance_percent": {"450 nm": 57, "550 nm": 61, "633 nm": 60, "650 nm": 60}, "permittivity_at_633_nm": {"ε1": 3.6, "ε2": 34}, "dip_in_reflectance": {"wavelength_nm": 440, "reflectance_percent": 57}, "interband_ε2": {"0.5 eV": 82, "0.75 eV": 52, "1 eV": 38, "1.25 eV": 37, "1.5 eV": 33, "2 eV": 33, "3 eV": 26, "5 eV": 9.3}, "colour_CIELAB": {"L*": 82, "a*": -1, "b*": 2, "C*": 3}, "sunlight_absorbed_by_an_opaque_piece_percent": 37, "daylight_through_a_10_nm_film_percent": 13, "width_of_hyperbolic_range_eV": 0.0, "absorption_of_a_small_sphere_in_water_um2_per_um3": {"400 to 700 nm": 9.0, "700 to 1350 nm": 3.9}, "mean_interband_ε2_from_800_to_2500_nm": 45}, "structure": {"cell": {"a": 9.488, "b": 2.915, "c": 8.943, "beta": 110.84}, "sites": [["Ti", "2a", 0, 0, 0], ["V", "4i", 0.006, 0, 0.3291], ["V", "4i", 0.3222, 0, 0.1169], ["V", "4i", 0.3299, 0, 0.4364], ["Mn", "4i", 0.3314, 0, 0.7709]], "relaxed_in": "r²SCAN", "starting_structure": "a calculated one from the Alexandria database"}, "ground_state": {"method": "r²SCAN", "program": "dft", "energy_above_hull_meV_per_atom": 38, "magnetic_order": "none"}, "notes_on_the_results": {"notes": ["The free electrons' plasma energy is 4.52 eV (5.7 along b, 4.0 nearly perpendicular to the ab plane and 3.6 at 9° from a). The plasmon is given for light polarised in the direction in which the crystal conducts best. That polarisation's ε₁ first rises through zero at 1.39 eV, but with an ε₂ of 30 that is too damped to count as a plasmon. The lowest zero that is sharp, or has little loss, is the plasmon at 10.55 eV.", "Up to 8 eV, the mean ε₂ of the transitions between bands has a local peak of 5.0 at 7.4 eV. For light polarised in the direction in which the crystal conducts best, the ε₂ of the transitions between bands is already over 1 at 0.3 eV, the lowest energy that is looked at, so no onset is given. A clear window, in which it stays under 1 just above the plasmon, is looked for only where the plasmon lies under 5 eV.", "The absorption of a small sphere of it in water has no strong, clear peak between 0.5 and 5 eV, but rises to 32 μm² per μm³ by 5 eV. The sphere's plasmon needs ε₁ near −3.5 and a small ε₂.", "From 2.15 eV to 3.13 eV, ε₁ is negative for one polarisation and positive for another, and that is the widest of several such stretches. But to count as hyperbolic it has to be larger in size than ε₂ in both, and no such range is 0.05 eV wide. Within that stretch it comes nearest at 2.73 eV, where ε is −1.5 + 25i along b and 1.6 + 26i at 54° from a."]}, "run_times": {"this_property": ["r²SCAN single point with independent-particle optics (9 atoms, 480 k-points, 240-point k-mesh for the optics, 144 bands, k·p interpolation between the k-points): 2.3 min on 4 vCPUs (AMD EPYC)."]}}